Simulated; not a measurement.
{"formula": "Pd8GaTe2", "space_group": "C2/m", "property": "orbital make-up of the electronic states", "method": {"name": "r²SCAN, with Löwdin's projections of the states", "program": "our DFT code", "known_error": "In our tests on 61 crystals, our DFT code and VASP agreed within 0.05 eV on a centre and 1 point on a share nine times in ten, but another choice of orbitals often changes a share by 10 to 60% of itself, and typically moves a centre by 0.1 eV, or by 0.3 for an early metal's d and 0.7 for a metal's p."}, "notes": ["Our DFT code projects the states on free atoms' orbitals, made orthogonal by Löwdin's method, and our own script averages over energy, so counts and shares are approximate.", "A shell's centre is the mean energy of the middle 80% of its filled states, over all its element's atoms, and its marks are the means around their 10% and 90% points. Its count includes its share of the bonds, so a formally empty shell has one too.", "Energies are from the Fermi level, and states are counted down to −12 eV, or −17 for Ga 4s, Ga 4p, Te 5s and Te 5p. A shell may have gaps between its marks, so its centre is a mean and needn't be a level. Weight in a distant band can pull a mark far out, and the centre too.", "Densities of states are of both spins, and are converged to about 5%, except beside narrow peaks and in dips. Those at the Fermi level are averaged over about 0.1 eV, so beside a steep edge they take in its tail.", "The rest of the states lies in shells that aren't named, such as most elements' outer s, or in no orbital, as between the atoms. Most metals' empty p shells aren't projected on, so their neighbours' counts and shares take in part of that weight.", "These states are calculated without spin–orbit coupling, which would split Te 5p."], "structure": {"cell": {"a": 14.261, "b": 4.259, "c": 6.613, "beta": 114.29}, "sites": [["Pd", "4i", 0.0843, 0, 0.431], ["Pd", "4i", 0.1694, 0, 0.9422], ["Pd", "4i", 0.3167, 0, 0.728], ["Pd", "4i", 0.4709, 0, 0.1805], ["Ga", "2a", 0, 0, 0], ["Te", "4i", 0.3271, 0, 0.3319]], "relaxed_in": "r²SCAN", "starting_structure": "a calculated one from the Alexandria database"}, "values": {"filled_shells": {"Pd 4d": {"electrons_per_atom": 9.3, "centre_eV": -2.83, "lower_mark_eV": -4.9, "upper_mark_eV": -1.2}, "Ga 4s": {"electrons_per_atom": 1.2, "centre_eV": -7.16, "lower_mark_eV": -8.3, "upper_mark_eV": -2.0}, "Ga 4p": {"electrons_per_atom": 2.1, "centre_eV": -3.61, "lower_mark_eV": -5.7, "upper_mark_eV": -0.8}, "Te 5s": {"electrons_per_atom": 1.7, "centre_eV": -12.79, "lower_mark_eV": -13.5, "upper_mark_eV": -5.3}, "Te 5p": {"electrons_per_atom": 3.9, "centre_eV": -5.16, "lower_mark_eV": -6.7, "upper_mark_eV": -1.0}}, "states_at_the_fermi_level_per_eV_per_atom": 0.37, "mean_states_per_eV_per_atom_in_ranges_from_the_fermi_level": {"−1.5 to 0 eV": 0.87, "−0.3 to 0 eV": 0.42, "0 to 0.3 eV": 0.37, "0 to 1.5 eV": 0.34}, "shares_at_the_fermi_level_percent": {"Pd 4d": 54, "Te 5p": 24, "Ga 4p": 7, "Te 5s": 2, "Ga 4s": 2, "the rest": 11}, "states_at_the_fermi_level_per_eV_per_atom_of_its_element": {"Pd 4d": 0.28, "Ga 4s": 0.072, "Ga 4p": 0.28, "Te 5s": 0.05, "Te 5p": 0.49}}, "ground_state": {"method": "r²SCAN", "program": "our DFT code", "energy_above_hull_meV_per_atom": 20, "magnetic_order": "none"}, "notes_on_the_results": {"notes": ["Within 1.5 eV of the Fermi level the density of states, per eV and atom and averaged over about 0.1 eV, is highest (1.66) at −1.30 eV. Within 1.5 eV of the Fermi level it is lowest (0.23) at the upper end of that range."]}, "run_times": {"this_property": ["Our DFT code, r²SCAN single point with density of states (11 atoms, 486 k-points, 2,816-point k-mesh for the density of states): 46 s on 16 vCPUs (AMD EPYC)."]}}